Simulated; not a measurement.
{"property": "hyperfine couplings of a paramagnetic defect, as ESR and ENDOR would see them", "host": "α-Al₂O₃", "formula": "Al2O3", "defect": "Cr on a site of Al", "symbol": "Cr_Al", "charge": 2, "spin_S": "1/2", "method": "Every coupling is calculated by DFT, and not measured, in the plane-wave PAW program VASP 6.6.1 (a patched build), with the tensors as in Szász, Hornos, Marsman and Gali (Phys. Rev. B 88, 075202). Each is under its method's name: the screened hybrid HSE06; DD-PBE0, an unscreened hybrid with a share of 1/ε∞ = 0.322 of exact exchange (with ε∞ from r²SCAN in our DFT code); the meta-GGA r²SCAN; or the GGA PBEsol. With less exact exchange a trapped carrier tends to spread further. The cell has 190 sites, on r²SCAN's lattice from our DFT code, with the Γ point alone, a cutoff of 400 eV and the PAW files Al_GW, Cr_pv and O. The starting structure and the spin came from an earlier search over sites, shapes and spins, in r²SCAN and HSE06 in our DFT code. HSE06 relaxed it at that spin, aiming at forces under 0.05 eV/Å. Each method was then made self-consistent at that one structure and spin, from HSE06's orbitals. The contact term includes VASP's perturbative term for the core's polarisation at Cr and O, which VASP finds with a GGA's potential in every method. It leaves out the frozen core's polarisation at Al. The calculation is scalar-relativistic, with no spin–orbit coupling, and so has no g shift and no orbital term. It has no vibrations either. Nuclear spins, moments and abundances are from EasySpin's table, after Stone (IAEA INDC(NDS)-0658 and 0650).", "lab_check": "For transition-metal guests' own nuclei, the method missed its check against 28 measured couplings: HSE06's median error in a coupling's size was 39%, with 8 within 30%. DD-PBE0's was 39%, r²SCAN's 51% and PBEsol's 48%. Even the 16 d³ and d⁵ ions of V to Fe, which have little orbital moment, were all too small in size in HSE06, by 30 to 57%. The 5 d⁷ and d⁸ ions of Co, Ni and Cu, whose orbital term is left out, were all too large, by 15 to 216%. For nuclei other than transition-metal guests' own, the method passed its check against 73 measured couplings of 45 centres: HSE06's median error in a coupling's size was 7%, with 65 within 30%. DD-PBE0's was 7%, r²SCAN's 10% and PBEsol's 19%. HSE06's median error in 16 measured quadrupole couplings' sizes was 8%, and 58 of 71 centres had the point group of their source's model. Signs weren't checked, and many of the measured values were read from abstracts or from others' tables. Another 8 measured centres have no finished calculation.", "known_error": "In tests in HSE06 on a few centres, the largest coupling of the atom with the most spin changed by up to 7% in a cell twice as large (5 centres, in SiC, AlN, Si₃N₄ and HfO₂), by up to 3% with a higher cutoff and finer grids (9 centres), and by under 1% when relaxed further (10). In the first two of those tests, weaker couplings changed by up to 11% and 6%. All of those were at the Γ point. For five more centres in smaller cells of InGaZnO₄, In₂O₃ and ZnO, three of them at a mean-value point, the higher cutoff and finer grids changed none by over 4%. In narrower gaps the spin reaches further, and the errors are larger: for Se⁺ in Si, in PBEsol, 512 sites on a mesh changed the nearest Si's coupling by about 20%, and a weaker one by over a factor of two. Each PAW file was tested on a few small radicals or free ions, against all-electron X2C in PySCF in the same functional, with the coupling's operator by our own code. Each isotope below has VASP's error in a for the worst test with s-like spin, and for the worst with pure p or d spin, whose a comes from polarisation alone, where there was such a test. Those errors are percentages of the all-electron HSE06 value, and a positive one lies on the side away from zero. With p or d spin, much of r²SCAN's and PBEsol's difference from HSE06 in a is this error in the core's treatment, so b and the atoms' spins compare the functionals more fairly. The field gradients weren't tested in that way. Quadrupole couplings of B, Zn, Ga, Ge and In may be somewhat off. Searching 47 defects again, with three times the random moves, found a state that was over 0.1 eV lower at 5 of their 154 stable charges (3%), all in oxides.", "definitions": "Couplings are for H = S·A·I, with the state's whole spin S, and include the sign of the isotope's magnetic moment. The isotropic part a is the contact term. The axial part b is half of the dipolar principal value of largest size, so an axial tensor has a + 2b along its axis and a − b across it. At g = 2, 28.0 MHz splits a line by 1 mT. Vzz is the electric field gradient's principal value of largest size, and η is |Vxx − Vyy|/|Vzz|. In the methods other than HSE06, b and Vzz are from the principal values whose axes lie nearest to HSE06's. An atom's spin is the net spin, in electrons, of all the space that is nearer to it than to any other atom, so a vacancy's is shared among its neighbours. The parts by angular momentum are those within its PAW sphere, which misses much of a diffuse orbital and can take in some of a neighbour's. Places are in Å from the defect's middle. They and the axes are in the Cartesian frame of the primitive cell below. A small v is a vacancy.", "notes": ["For Cr in r²SCAN we replaced the core term by that atom's d spin times the ratio of the two in the other methods. ", "Spin lies in the d shell of Cr. Except in high-spin d⁵ and octahedral d³, the missing orbital term can change its couplings by up to a factor of three, or even their sign.", "The quadrupole coupling of Al may be somewhat too small, through its PAW file."], "structure_in_HSE06": {"in_words": "One Cr lies on a 6-fold site of Al, with 6 O at 1.68 to 1.98 Å.", "atoms_as_element_x_y_z_spin": ["Cr 0.00 0.00 0.00 1.15", "O -0.77 -1.26 0.81 -0.11", "O 1.60 -0.01 0.78 -0.02", "O -0.71 1.46 0.83 0.03", "O 0.76 -1.20 -1.32 -0.01", "O -1.45 0.02 -1.32 0.00", "O 0.70 1.29 -1.33 -0.02"]}, "spin_on_all_atoms_by_element": {"HSE06": {"Al": 0.02, "Cr": 1.15, "O": -0.17}, "DD-PBE0": {"Al": 0.01, "Cr": 1.17, "O": -0.19}, "r²SCAN": {"Al": 0.02, "Cr": 1.13, "O": -0.15}, "PBEsol": {"Al": 0.02, "Cr": 1.0, "O": -0.02}}, "isotopes": {"⁵³Cr": {"I": "3/2", "γ/2π_MHz/T": -2.411, "Q_barn": -0.15, "natural_abundance_percent": 9.501, "tests_on_radicals": {"with pure d spin": {"all_electron_a_in_HSE06_MHz": 62.9, "VASP's_error_percent": {"HSE06": 1, "r²SCAN": 27, "PBEsol": 7}}}}, "¹⁷O": {"I": "5/2", "γ/2π_MHz/T": -5.774, "Q_barn": -0.0256, "natural_abundance_percent": 0.038, "tests_on_radicals": {"with s-like spin": {"all_electron_a_in_HSE06_MHz": -275, "VASP's_error_percent": {"HSE06": 3, "r²SCAN": 15, "PBEsol": 6}}, "with pure p spin": {"all_electron_a_in_HSE06_MHz": -58.8, "VASP's_error_percent": {"HSE06": 5, "r²SCAN": 69, "PBEsol": 19}}, "VASP's_error_in_b_in_HSE06_percent": 2}}, "²⁷Al": {"I": "5/2", "γ/2π_MHz/T": 11.103, "Q_barn": 0.1466, "natural_abundance_percent": 100.0, "tests_on_radicals": {"with s-like spin": {"all_electron_a_in_HSE06_MHz": 640, "VASP's_error_percent": {"HSE06": -1, "r²SCAN": -5, "PBEsol": 0}}, "with pure p spin": {"all_electron_a_in_HSE06_MHz": -118, "VASP's_error_percent": {"HSE06": 4, "r²SCAN": 11, "PBEsol": -4}}, "VASP's_error_in_b_in_HSE06_percent": 0}}}, "about_the_shells": "No symmetry was imposed on the runs. The approximate point group has those of the crystal's operations that keep the nearby atoms within 0.07 Å (0.2 Å in a flexible network, if its bonds match), and the main spins and their couplings within 15%, in HSE06 or on a mesh if one was run. Spins and tensors are averaged over it, since the supercell and its k-point often have less symmetry than the defect. Where they split like nuclei by more than that, the group found is too low. A shell is the nuclei of one element that lie about as far from the defect's middle and whose principal values match within about 5% of the largest, by symmetry or by chance. Its values are their mean, and its place, neighbours and axis are those of one of them. Only the defect's own atoms, those with the most spin and the most strongly coupled are given, and none that lies nearly as close to the defect's image in the next cell. The values are for one frozen structure, whose spin can be gathered on fewer atoms than ESR finds. A real centre that hops or tunnels between like distortions shows their average, and one on another of the host's sites may differ.", "approximate_point_group": "C1", "shells": [{"nucleus": "⁵³Cr", "count": 1, "role": "the defect's own and the one with the most spin in HSE06", "place_Å": "0.00 0.00 0.00", "neighbours": "6 O at 1.68 to 1.98 Å", "spin_on_each_atom": {"HSE06": 1.152, "DD-PBE0": 1.172, "r²SCAN": 1.13, "PBEsol": 1.005}, "spin_in_its_sphere_in_HSE06": {"s": 0.006, "p": 0.016, "d": 1.145}, "isotropic_a_MHz": {"HSE06": 28.7, "DD-PBE0": 28.8, "r²SCAN": 20.9, "PBEsol": 27.8}, "core's_part_of_a_in_HSE06_MHz": 65.3, "axial_b_MHz": {"HSE06": 26.1, "DD-PBE0": 26.6, "r²SCAN": 23.7, "PBEsol": 24.5}, "principal_values_in_HSE06_MHz": [80.8, 5.73, -0.45], "axis_of_b_in_HSE06": "-0.39 -0.63 0.66", "quadrupole_coupling_eQVzz/h_MHz": {"HSE06": -29.7, "DD-PBE0": -31.2, "r²SCAN": -26.7, "PBEsol": -25.7}, "η_in_HSE06": 0.17}, {"nucleus": "¹⁷O", "count": 1, "place_Å": "1.60 -0.01 0.78", "from_the_nearest_atom_with_the_most_spin_Å": 1.78, "neighbours": "1 Cr at 1.78 Å and 3 Al at 1.92 to 2.16 Å", "spin_on_each_atom": {"HSE06": -0.019, "DD-PBE0": -0.024, "r²SCAN": -0.006, "PBEsol": 0.019}, "spin_in_its_sphere_in_HSE06": {"s": -0.001, "p": -0.026}, "isotropic_a_MHz": {"HSE06": 4.11, "DD-PBE0": 4.87, "r²SCAN": 1.86, "PBEsol": 2.22}, "core's_part_of_a_in_HSE06_MHz": -3.81, "axial_b_MHz": {"HSE06": -12.9, "DD-PBE0": -13.1, "r²SCAN": -12.0, "PBEsol": -11.2}, "principal_values_in_HSE06_MHz": [29.1, -21.7, 4.92], "quadrupole_coupling_eQVzz/h_MHz": {"HSE06": -3.34, "DD-PBE0": -3.48, "r²SCAN": -2.99, "PBEsol": -2.74}, "η_in_HSE06": 0.6}, {"nucleus": "¹⁷O", "count": 1, "place_Å": "-0.77 -1.26 0.81", "from_the_nearest_atom_with_the_most_spin_Å": 1.68, "neighbours": "1 Cr at 1.68 Å and 3 Al at 1.99 to 2.23 Å", "spin_on_each_atom": {"HSE06": -0.107, "DD-PBE0": -0.117, "r²SCAN": -0.091, "PBEsol": -0.055}, "spin_in_its_sphere_in_HSE06": {"s": -0.002, "p": -0.102}, "isotropic_a_MHz": {"HSE06": 10.3, "DD-PBE0": 11.7, "r²SCAN": 12.1, "PBEsol": 4.23}, "core's_part_of_a_in_HSE06_MHz": -17.0, "axial_b_MHz": {"HSE06": 8.11, "DD-PBE0": 8.92, "r²SCAN": 5.83, "PBEsol": 3.51}, "principal_values_in_HSE06_MHz": [26.5, 7.09, -2.66], "axis_of_b_in_HSE06": "-0.38 0.49 0.78", "quadrupole_coupling_eQVzz/h_MHz": {"HSE06": 1.67, "DD-PBE0": 1.65, "r²SCAN": 1.55, "PBEsol": 1.63}, "η_in_HSE06": 0.9}, {"nucleus": "¹⁷O", "count": 1, "place_Å": "-0.71 1.46 0.83", "from_the_nearest_atom_with_the_most_spin_Å": 1.82, "neighbours": "1 Cr at 1.82 Å and 3 Al at 1.92 to 2.07 Å", "spin_on_each_atom": {"HSE06": 0.027, "DD-PBE0": 0.023, "r²SCAN": 0.033, "PBEsol": 0.049}, "spin_in_its_sphere_in_HSE06": {"p": 0.014}, "isotropic_a_MHz": {"HSE06": -0.36, "DD-PBE0": -0.63, "r²SCAN": -3.21, "PBEsol": 0.83}, "core's_part_of_a_in_HSE06_MHz": 3.03, "axial_b_MHz": {"HSE06": -11.4, "DD-PBE0": -11.2, "r²SCAN": -11.2, "PBEsol": -11.9}, "principal_values_in_HSE06_MHz": [-23.2, 14.2, 7.9], "axis_of_b_in_HSE06": "0.76 0.17 0.63", "quadrupole_coupling_eQVzz/h_MHz": {"HSE06": 3.99, "DD-PBE0": 4.09, "r²SCAN": 3.72, "PBEsol": 3.39}, "η_in_HSE06": 0.93}, {"nucleus": "²⁷Al", "count": 1, "place_Å": "2.44 -1.37 -0.49", "from_the_nearest_atom_with_the_most_spin_Å": 2.84, "neighbours": "6 O at 1.82 to 2.05 Å", "spin_on_each_atom": {"HSE06": 0.004, "DD-PBE0": 0.004, "r²SCAN": 0.004, "PBEsol": 0.005}, "spin_in_its_sphere_in_HSE06": {"s": 0.002, "p": 0.002}, "isotropic_a_MHz": {"HSE06": 15.1, "DD-PBE0": 14.4, "r²SCAN": 16.8, "PBEsol": 20.1}, "axial_b_MHz": {"HSE06": 1.66, "DD-PBE0": 1.63, "r²SCAN": 1.67, "PBEsol": 1.75}, "principal_values_in_HSE06_MHz": [18.4, 13.5, 13.4], "axis_of_b_in_HSE06": "0.85 -0.51 -0.15", "quadrupole_coupling_eQVzz/h_MHz": {"HSE06": 2.79, "DD-PBE0": 2.81, "r²SCAN": 2.64, "PBEsol": 2.66}, "η_in_HSE06": 0.98}, {"nucleus": "²⁷Al", "count": 1, "place_Å": "2.40 1.46 1.73", "from_the_nearest_atom_with_the_most_spin_Å": 3.3, "neighbours": "6 O at 1.84 to 1.95 Å", "spin_on_each_atom": {"HSE06": 0.004, "DD-PBE0": 0.003, "r²SCAN": 0.004, "PBEsol": 0.004}, "spin_in_its_sphere_in_HSE06": {"s": 0.001, "p": 0.002, "d": 0.001}, "isotropic_a_MHz": {"HSE06": 7.93, "DD-PBE0": 7.78, "r²SCAN": 9.39, "PBEsol": 10.2}, "axial_b_MHz": {"HSE06": 1.24, "DD-PBE0": 1.21, "r²SCAN": 1.32, "PBEsol": 1.42}, "principal_values_in_HSE06_MHz": [10.4, 6.8, 6.58], "axis_of_b_in_HSE06": "0.60 0.60 0.52", "quadrupole_coupling_eQVzz/h_MHz": {"HSE06": 3.04, "DD-PBE0": 3.1, "r²SCAN": 2.8, "PBEsol": 2.76}, "η_in_HSE06": 0.79}, {"nucleus": "¹⁷O", "count": 1, "place_Å": "-1.45 0.02 -1.32", "from_the_nearest_atom_with_the_most_spin_Å": 1.96, "neighbours": "3 Al at 1.88 to 2.02 Å and 1 Cr at 1.96 Å", "spin_on_each_atom": {"HSE06": 0.003, "DD-PBE0": 0.0, "r²SCAN": 0.009, "PBEsol": 0.015}, "spin_in_its_sphere_in_HSE06": {"p": -0.003}, "isotropic_a_MHz": {"HSE06": -0.71, "DD-PBE0": -0.45, "r²SCAN": -2.85, "PBEsol": -1.18}, "core's_part_of_a_in_HSE06_MHz": -0.4, "axial_b_MHz": {"HSE06": -4.42, "DD-PBE0": -4.41, "r²SCAN": -4.22, "PBEsol": -4.47}, "principal_values_in_HSE06_MHz": [-9.56, 7.31, 0.11], "quadrupole_coupling_eQVzz/h_MHz": {"HSE06": 3.51, "DD-PBE0": 3.56, "r²SCAN": 3.29, "PBEsol": 3.16}, "η_in_HSE06": 0.79}, {"nucleus": "¹⁷O", "count": 1, "place_Å": "0.76 -1.20 -1.32", "from_the_nearest_atom_with_the_most_spin_Å": 1.94, "neighbours": "3 Al at 1.88 to 2.02 Å and 1 Cr at 1.94 Å", "spin_on_each_atom": {"HSE06": -0.007, "DD-PBE0": -0.009, "r²SCAN": -0.003, "PBEsol": 0.001}, "spin_in_its_sphere_in_HSE06": {"p": -0.012}, "isotropic_a_MHz": {"HSE06": 1.82, "DD-PBE0": 2.19, "r²SCAN": 0.32, "PBEsol": 1.09}, "core's_part_of_a_in_HSE06_MHz": -1.88, "axial_b_MHz": {"HSE06": 3.41, "DD-PBE0": 3.76, "r²SCAN": 2.49, "PBEsol": 2.01}, "principal_values_in_HSE06_MHz": [8.64, -4.44, 1.26], "quadrupole_coupling_eQVzz/h_MHz": {"HSE06": -3.5, "DD-PBE0": -3.62, "r²SCAN": -3.19, "PBEsol": -2.98}, "η_in_HSE06": 0.88}], "agreement_between_methods": {"about": "Each is against HSE06. The overlap is 1 − Σ|s − s′|/Σ(|s| + |s′|) over all atoms, and is 1 where their spins are the same. The counts and the mean are over the shells above that have a principal value of 5 MHz or more in HSE06, and the mean is of the changes' sizes, in the principal value whose axis lies nearest to that of HSE06's largest.", "DD-PBE0": {"overlap_of_the_atoms'_spins": 0.98, "shells_with_the_same_sign_of_a": "8 of 8", "same_strongest_shell": true, "mean_change_in_the_largest_principal_value_percent": 5}, "r²SCAN": {"overlap_of_the_atoms'_spins": 0.96, "shells_with_the_same_sign_of_a": "8 of 8", "same_strongest_shell": true, "mean_change_in_the_largest_principal_value_percent": 16}, "PBEsol": {"overlap_of_the_atoms'_spins": 0.88, "shells_with_the_same_sign_of_a": "7 of 8", "same_strongest_shell": true, "mean_change_in_the_largest_principal_value_percent": 24}}, "host_crystal": {"space_group": "R-3c", "primitive_cell_Å": ["-4.7596 0.0000 0.0000", "2.3798 -4.1219 0.0000", "-2.3798 1.3740 4.3321"], "supercell_matrix": [[-2, -3, -1], [0, 2, -1], [3, 0, -1]], "nearest_image_Å": 12.7}, "run_times": ["a rough start in PBEsol or PBEsol+U, an HSE06 relaxation, and the couplings in HSE06 and then in the three other methods, in VASP (190 atoms): 16,676 s on 16 vCPUs (AMD EPYC)."]}